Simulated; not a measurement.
{"material": "amorphous Ga₀.₈Ta₀.₂O₁.₇ on GaN", "family": "amorphous insulators on GaN and silicon carbide", "design": {"channel": "GaN", "host": "Ga", "guest": "Ta", "share": 0.2, "nitrogen": 0}, "what": "one periodic stack of amorphous Ga₀.₈Ta₀.₂O₁.₇ and GaN(0001), with two interfaces", "formula": "Ga155Ta9H18N120O84", "method": "Quenched from the melt with the learned potential PET-MAD, and partly relaxed in r²SCAN with the channel's inner planes held. The barriers use this stack's line-up, HSE06 edges for the channel, and dielectric-dependent PBE0 edges for the vibrating glass. The channel is two mirrored halves, whose backs are capped with hydrogen and face each other across a gap.", "check_against_measurements": {"summary": "Barriers for holes were compared with 18 photoemission values from three groups, mostly of simple oxides on GaN. A change of insulator within one group's values was 0.63 eV off, against 1.03 eV for predicting no change, but among the metal oxides alone it was hardly better than predicting no change. Barriers for electrons failed the same check (1.6 eV off, no better than no change), and oxynitrides, the interface's own dipole and the other properties are unchecked.", "properties": {"barrier for holes": {"bar": "missed, with an error in a change of 0.63 eV, where 0.5 was allowed and predicting no change gives 1.03", "least_change_taken_as_resolved": "0.65 eV"}}, "failed": {"barrier for electrons": "an error in a change of 1.63 eV, against a bar of 0.50 and 1.60 for predicting no change"}}, "known_limit": "Against 12 measured cases on GaN and SiC, ten of this method's conduction edges were within about 0.8 eV, as often high as low. MgO's was about 3 eV too low, and that of an oxide of Al and Ti 1.5 eV too high. So a change in the barrier for electrons between insulators was no better than predicting none.", "caveats": ["By our own rule, a cell is partly crystallised if its cations' strongest Bragg peak is over half a perfect crystal's. Glassy ones have 0.15 to 0.4 of it, and some lie between.", "The hybrid's gaps of these glasses can miss those of real films by about 2 eV either way. Silica's is 9.9 eV against a measured 8.9 (Afanas'ev and Stesmans, 2000), and MgO's barriers on GaN are 2.3 eV for holes and 0.1 for electrons, against a measured 1.2 and 2.8 (Supardan and colleagues, 2019)."], "against_photoemission": "This very pair wasn't compared. In the check's Ga₂O₃ on GaN, the insulator's conduction edge over the channel's valence edge is 0.38 eV below one group's measured value, and the barrier for holes is within 0.1 eV of one group's measured value. This design may miss by another amount.", "quench_ps": 13.8, "partly_crystallised": false, "strongest_bragg_peak_of_the_cations": 0.297, "barriers_ev": {"electrons": 1.865, "holes": 0.457}, "r2scan_gap_at_one_k_point_ev": 1.757, "largest_force_left_ev_angstrom": 0.129, "structure_from_learned_potential": {"lattice_angstrom": [[9.567, 5.524, 0.0], [-9.567, 5.524, 0.0], [0.0, 0.0, 46.27]], "sites_fractional": [["Ga", 0.9998, 0.4973, 0.6052], ["Ga", 0.1614, 0.8248, 0.6071], ["Ga", 0.9977, 0.9948, 0.6066], ["Ga", 0.1623, 0.3283, 0.6063], ["Ga", 0.3343, 0.6687, 0.6068], ["Ga", 0.3309, 0.1658, 0.6062], ["Ga", 0.4987, 0.4976, 0.6043], ["Ga", 0.669, 0.8304, 0.6059], ["Ga", 0.4965, 0.9946, 0.6068], ["Ga", 0.6619, 0.3297, 0.6061], ["Ga", 0.8298, 0.6625, 0.6062], ["Ga", 0.8284, 0.1645, 0.6057], ["N", 0.1666, 0.6627, 0.5919], ["N", 0.3291, 0.9961, 0.5941], ["N", 0.1633, 0.1626, 0.5926], ["N", 0.329, 0.4973, 0.5934], ["N", 0.5027, 0.8336, 0.5922], ["N", 0.497, 0.33, 0.5919], ["N", 0.6657, 0.6626, 0.5912], ["N", 0.8339, 0.0002, 0.5931], ["N", 0.6609, 0.1625, 0.5926], ["N", 0.8303, 0.4948, 0.5929], ["N", 0.9987, 0.8298, 0.5926], ["N", 0.9971, 0.3295, 0.5923], ["Ga", 0.1671, 0.6664, 0.5501], ["Ga", 0.3327, 0.9993, 0.5509], ["Ga", 0.1661, 0.166, 0.5503], ["Ga", 0.3324, 0.5, 0.5505], ["Ga", 0.5006, 0.8336, 0.5502], ["Ga", 0.4998, 0.3329, 0.5499], ["Ga", 0.667, 0.6664, 0.5497], ["Ga", 0.8335, 1.0, 0.5504], ["Ga", 0.6656, 0.1659, 0.5503], ["Ga", 0.8328, 0.4995, 0.5504], ["Ga", 0.0002, 0.833, 0.5504], ["Ga", 0.9998, 0.3329, 0.5501], ["N", 0.0, 0.5, 0.5364], ["N", 0.1667, 0.8333, 0.5364], ["N", 0.0, 0.0, 0.5364], ["N", 0.1667, 0.3333, 0.5364], ["N", 0.3333, 0.6667, 0.5364], ["N", 0.3333, 0.1667, 0.5364], ["N", 0.5, 0.5, 0.5364], ["N", 0.6667, 0.8333, 0.5364], ["N", 0.5, 0.0, 0.5364], ["N", 0.6667, 0.3333, 0.5364], ["N", 0.8333, 0.6667, 0.5364], ["N", 0.8333, 0.1667, 0.5364], ["Ga", 0.0, 0.5, 0.4941], ["Ga", 0.1667, 0.8333, 0.4941], ["Ga", 0.0, 0.0, 0.4941], ["Ga", 0.1667, 0.3333, 0.4941], ["Ga", 0.3333, 0.6667, 0.4941], ["Ga", 0.3333, 0.1667, 0.4941], ["Ga", 0.5, 0.5, 0.4941], ["Ga", 0.6667, 0.8333, 0.4941], ["Ga", 0.5, 0.0, 0.4941], ["Ga", 0.6667, 0.3333, 0.4941], ["Ga", 0.8333, 0.6667, 0.4941], ["Ga", 0.8333, 0.1667, 0.4941], ["N", 0.1667, 0.6667, 0.4803], ["N", 0.3333, 1.0, 0.4803], ["N", 0.1667, 0.1667, 0.4803], ["N", 0.3333, 0.5, 0.4803], ["N", 0.5, 0.8333, 0.4803], ["N", 0.5, 0.3333, 0.4803], ["N", 0.6667, 0.6667, 0.4803], ["N", 0.8333, 1.0, 0.4803], ["N", 0.6667, 0.1667, 0.4803], ["N", 0.8333, 0.5, 0.4803], ["N", 0.0, 0.8333, 0.4803], ["N", 1.0, 0.3333, 0.4803], ["Ga", 0.1667, 0.6667, 0.438], ["Ga", 0.3333, 1.0, 0.438], ["Ga", 0.1667, 0.1667, 0.438], ["Ga", 0.3333, 0.5, 0.438], ["Ga", 0.5, 0.8333, 0.438], ["Ga", 0.5, 0.3333, 0.438], ["Ga", 0.6667, 0.6667, 0.438], ["Ga", 0.8333, 1.0, 0.438], ["Ga", 0.6667, 0.1667, 0.438], ["Ga", 0.8333, 0.5, 0.438], ["Ga", 0.0, 0.8333, 0.438], ["Ga", 1.0, 0.3333, 0.438], ["N", 0.0, 0.5, 0.4242], ["N", 0.1667, 0.8333, 0.4242], ["N", 0.0, 0.0, 0.4242], ["N", 0.1667, 0.3333, 0.4242], ["N", 0.3333, 0.6667, 0.4242], ["N", 0.3333, 0.1667, 0.4242], ["N", 0.5, 0.5, 0.4242], ["N", 0.6667, 0.8333, 0.4242], ["N", 0.5, 0.0, 0.4242], ["N", 0.6667, 0.3333, 0.4242], ["N", 0.8333, 0.6667, 0.4242], ["N", 0.8333, 0.1667, 0.4242], ["Ga", 0.0, 0.5, 0.3819], ["Ga", 0.1667, 0.8333, 0.3819], ["Ga", 0.0, 0.0, 0.3819], ["Ga", 0.1667, 0.3333, 0.3819], ["Ga", 0.3333, 0.6667, 0.3819], ["Ga", 0.3333, 0.1667, 0.3819], ["Ga", 0.5, 0.5, 0.3819], ["Ga", 0.6667, 0.8333, 0.3819], ["Ga", 0.5, 0.0, 0.3819], ["Ga", 0.6667, 0.3333, 0.3819], ["Ga", 0.8333, 0.6667, 0.3819], ["Ga", 0.8333, 0.1667, 0.3819], ["N", 0.1667, 0.6667, 0.368], ["N", 0.3333, 1.0, 0.368], ["N", 0.1667, 0.1667, 0.368], ["N", 0.3333, 0.5, 0.368], ["N", 0.5, 0.8333, 0.368], ["N", 0.5, 0.3333, 0.368], ["N", 0.6667, 0.6667, 0.368], ["N", 0.8333, 1.0, 0.368], ["N", 0.6667, 0.1667, 0.368], ["N", 0.8333, 0.5, 0.368], ["N", 0.0, 0.8333, 0.368], ["N", 1.0, 0.3333, 0.368], ["H", 0.3333, 1.0, 0.346], ["H", 0.1667, 0.1667, 0.346], ["H", 0.3333, 0.5, 0.346], ["H", 0.5, 0.8333, 0.346], ["H", 0.6667, 0.6667, 0.346], ["H", 0.6667, 0.1667, 0.346], ["H", 0.8333, 0.5, 0.346], ["H", 0.0, 0.8333, 0.346], ["H", 1.0, 0.3333, 0.346], ["Ga", 0.0061, 0.5015, 0.999], ["Ga", 0.1714, 0.836, 0.9989], ["Ga", 0.0078, 0.006, 0.9995], ["Ga", 0.1696, 0.3358, 0.002], ["Ga", 0.3386, 0.6704, 0.9977], ["Ga", 0.3338, 0.1714, 0.9983], ["Ga", 0.5018, 0.4996, 0.9986], ["Ga", 0.666, 0.83, 0.0003], ["Ga", 0.4978, 0.0013, 0.0005], ["Ga", 0.667, 0.3378, 0.9995], ["Ga", 0.8363, 0.6714, 0.0015], ["Ga", 0.8344, 0.1669, 0.0073], ["N", 0.1725, 0.6686, 0.0132], ["N", 0.3326, 0.0051, 0.0135], ["N", 0.1694, 0.1693, 0.0147], ["N", 0.3374, 0.5051, 0.0131], ["N", 0.503, 0.8361, 0.0135], ["N", 0.4994, 0.3343, 0.0138], ["N", 0.6665, 0.665, 0.0144], ["N", 0.8342, 0.9987, 0.0134], ["N", 0.6671, 0.1689, 0.0132], ["N", 0.8375, 0.5016, 0.013], ["N", 0.0062, 0.8389, 0.0141], ["N", 0.0002, 0.3349, 0.0146], ["Ga", 0.1682, 0.6674, 0.0555], ["Ga", 0.3321, 0.0008, 0.0557], ["Ga", 0.1675, 0.1664, 0.0563], ["Ga", 0.3351, 0.502, 0.0556], ["Ga", 0.4998, 0.833, 0.0558], ["Ga", 0.4991, 0.3334, 0.0558], ["Ga", 0.6662, 0.6655, 0.0563], ["Ga", 0.8336, 0.9977, 0.0567], ["Ga", 0.6648, 0.167, 0.0566], ["Ga", 0.8341, 0.5002, 0.0556], ["Ga", 0.0017, 0.8343, 0.056], ["Ga", 0.0017, 0.3356, 0.0572], ["N", 0.0, 0.5, 0.07], ["N", 0.1667, 0.8333, 0.07], ["N", 0.0, 0.0, 0.07], ["N", 0.1667, 0.3333, 0.07], ["N", 0.3333, 0.6667, 0.07], ["N", 0.3333, 0.1667, 0.07], ["N", 0.5, 0.5, 0.07], ["N", 0.6667, 0.8333, 0.07], ["N", 0.5, 0.0, 0.07], ["N", 0.6667, 0.3333, 0.07], ["N", 0.8333, 0.6667, 0.07], ["N", 0.8333, 0.1667, 0.07], ["Ga", 0.0, 0.5, 0.1123], ["Ga", 0.1667, 0.8333, 0.1123], ["Ga", 0.0, 0.0, 0.1123], ["Ga", 0.1667, 0.3333, 0.1123], ["Ga", 0.3333, 0.6667, 0.1123], ["Ga", 0.3333, 0.1667, 0.1123], ["Ga", 0.5, 0.5, 0.1123], ["Ga", 0.6667, 0.8333, 0.1123], ["Ga", 0.5, 0.0, 0.1123], ["Ga", 0.6667, 0.3333, 0.1123], ["Ga", 0.8333, 0.6667, 0.1123], ["Ga", 0.8333, 0.1667, 0.1123], ["N", 0.1667, 0.6667, 0.1261], ["N", 0.3333, 1.0, 0.1261], ["N", 0.1667, 0.1667, 0.1261], ["N", 0.3333, 0.5, 0.1261], ["N", 0.5, 0.8333, 0.1261], ["N", 0.5, 0.3333, 0.1261], ["N", 0.6667, 0.6667, 0.1261], ["N", 0.8333, 1.0, 0.1261], ["N", 0.6667, 0.1667, 0.1261], ["N", 0.8333, 0.5, 0.1261], ["N", 0.0, 0.8333, 0.1261], ["N", 1.0, 0.3333, 0.1261], ["Ga", 0.1667, 0.6667, 0.1684], ["Ga", 0.3333, 1.0, 0.1684], ["Ga", 0.1667, 0.1667, 0.1684], ["Ga", 0.3333, 0.5, 0.1684], ["Ga", 0.5, 0.8333, 0.1684], ["Ga", 0.5, 0.3333, 0.1684], ["Ga", 0.6667, 0.6667, 0.1684], ["Ga", 0.8333, 1.0, 0.1684], ["Ga", 0.6667, 0.1667, 0.1684], ["Ga", 0.8333, 0.5, 0.1684], ["Ga", 0.0, 0.8333, 0.1684], ["Ga", 1.0, 0.3333, 0.1684], ["N", 0.0, 0.5, 0.1822], ["N", 0.1667, 0.8333, 0.1822], ["N", 0.0, 0.0, 0.1822], ["N", 0.1667, 0.3333, 0.1822], ["N", 0.3333, 0.6667, 0.1822], ["N", 0.3333, 0.1667, 0.1822], ["N", 0.5, 0.5, 0.1822], ["N", 0.6667, 0.8333, 0.1822], ["N", 0.5, 0.0, 0.1822], ["N", 0.6667, 0.3333, 0.1822], ["N", 0.8333, 0.6667, 0.1822], ["N", 0.8333, 0.1667, 0.1822], ["Ga", 0.0, 0.5, 0.2245], ["Ga", 0.1667, 0.8333, 0.2245], ["Ga", 0.0, 0.0, 0.2245], ["Ga", 0.1667, 0.3333, 0.2245], ["Ga", 0.3333, 0.6667, 0.2245], ["Ga", 0.3333, 0.1667, 0.2245], ["Ga", 0.5, 0.5, 0.2245], ["Ga", 0.6667, 0.8333, 0.2245], ["Ga", 0.5, 0.0, 0.2245], ["Ga", 0.6667, 0.3333, 0.2245], ["Ga", 0.8333, 0.6667, 0.2245], ["Ga", 0.8333, 0.1667, 0.2245], ["N", 0.1667, 0.6667, 0.2384], ["N", 0.3333, 1.0, 0.2384], ["N", 0.1667, 0.1667, 0.2384], ["N", 0.3333, 0.5, 0.2384], ["N", 0.5, 0.8333, 0.2384], ["N", 0.5, 0.3333, 0.2384], ["N", 0.6667, 0.6667, 0.2384], ["N", 0.8333, 1.0, 0.2384], ["N", 0.6667, 0.1667, 0.2384], ["N", 0.8333, 0.5, 0.2384], ["N", 0.0, 0.8333, 0.2384], ["N", 1.0, 0.3333, 0.2384], ["H", 0.3333, 1.0, 0.2604], ["H", 0.1667, 0.1667, 0.2604], ["H", 0.3333, 0.5, 0.2604], ["H", 0.5, 0.8333, 0.2604], ["H", 0.6667, 0.6667, 0.2604], ["H", 0.6667, 0.1667, 0.2604], ["H", 0.8333, 0.5, 0.2604], ["H", 0.0, 0.8333, 0.2604], ["H", 1.0, 0.3333, 0.2604], ["Ga", 0.6853, 0.9975, 0.8888], ["O", 0.7891, 0.2438, 0.804], ["O", 0.2738, 0.9694, 0.6883], ["Ga", 0.1595, 0.2427, 0.8155], ["O", 0.0319, 0.1701, 0.7568], ["O", 0.8896, 0.4993, 0.6983], ["O", 0.0118, 0.7158, 0.8647], ["O", 0.9705, 0.2883, 0.7004], ["O", 0.9596, 0.1012, 0.8064], ["Ta", 0.616, 0.8749, 0.7772], ["O", 0.5058, 0.2036, 0.9076], ["O", 0.4453, 0.82, 0.7943], ["Ga", 0.0905, 0.6468, 0.7772], ["Ga", 0.2463, 0.0561, 0.7207], ["Ga", 0.8336, 0.3354, 0.7202], ["Ga", 0.6551, 0.7342, 0.719], ["O", 0.794, 0.8705, 0.6988], ["O", 0.45, 0.8823, 0.7069], ["O", 0.2199, 0.6761, 0.9091], ["Ga", 0.8968, 0.6468, 0.7214], ["Ga", 0.1536, 0.1517, 0.6631], ["O", 0.3196, 0.1986, 0.9583], ["Ta", 0.3316, 0.6444, 0.7242], ["O", 0.9213, 0.3526, 0.755], ["O", 0.8705, 0.1329, 0.8673], ["O", 0.5189, 0.9055, 0.911], ["Ta", 0.3264, 0.8475, 0.674], ["O", 0.1766, 0.2757, 0.8554], ["O", 0.1632, 0.7795, 0.6458], ["O", 0.8626, 0.7055, 0.9625], ["O", 0.4052, 0.1032, 0.7402], ["O", 0.4829, 0.1014, 0.8064], ["O", 0.0018, 0.489, 0.6456], ["Ga", 0.0708, 0.4986, 0.9189], ["O", 0.7576, 0.6608, 0.8585], ["O", 0.0074, 0.9886, 0.6473], ["O", 0.6691, 0.4322, 0.806], ["Ta", 0.5343, 0.3503, 0.9305], ["O", 0.489, 0.4665, 0.8528], ["Ga", 0.9835, 0.6304, 0.6663], ["O", 0.3578, 0.1556, 0.8566], ["O", 0.1712, 0.0805, 0.8022], ["O", 0.169, 0.1641, 0.7023], ["O", 0.1727, 0.8096, 0.9589], ["O", 0.9847, 0.7685, 0.691], ["O", 0.4877, 0.6457, 0.6968], ["O", 0.6357, 0.0214, 0.7548], ["Ga", 0.0374, 0.293, 0.8744], ["O", 0.7998, 0.8897, 0.7684], ["Ga", 0.924, 0.7728, 0.8385], ["Ga", 0.8704, 0.8246, 0.6692], ["O", 0.7106, 0.603, 0.7225], ["Ga", 0.5169, 0.6601, 0.9407], ["O", 0.6882, 0.9804, 0.814], ["O", 0.6366, 0.3319, 0.961], ["O", 0.0202, 0.5166, 0.9594], ["O", 0.5955, 0.6709, 0.814], ["O", 0.501, 0.5006, 0.6446], ["Ga", 0.8375, 0.6285, 0.8914], ["O", 0.3784, 0.7065, 0.6455], ["O", 0.6867, 0.8054, 0.6445], ["O", 0.151, 0.3274, 0.9633], ["Ta", 0.3628, 0.8536, 0.9335], ["Ga", 0.101, 0.2681, 0.7233], ["O", 0.6228, 0.3031, 0.6463], ["O", 0.9586, 0.8179, 0.8011], ["Ga", 0.9861, 0.3284, 0.6624], ["O", 0.6735, 0.8064, 0.9605], ["O", 0.7011, 0.3604, 0.7461], ["Ga", 0.492, 0.3464, 0.6637], ["Ta", 0.5623, 0.6654, 0.8615], ["Ga", 0.7838, 0.3868, 0.7826], ["Ga", 0.9385, 0.9652, 0.8903], ["O", 0.5247, 0.7287, 0.7466], ["O", 0.0089, 0.0258, 0.9598], ["O", 0.5016, 0.5006, 0.9583], ["O", 0.2884, 0.9351, 0.9058], ["O", 0.3773, 0.6954, 0.9569], ["O", 0.3252, 0.8849, 0.8542], ["Ta", 0.184, 0.2233, 0.9357], ["Ga", 0.5169, 0.6705, 0.6588], ["O", 0.4945, 0.9975, 0.6483], ["O", 0.1793, 0.6715, 0.8141], ["O", 0.3509, 0.3359, 0.9107], ["O", 0.9743, 0.6736, 0.7554], ["O", 0.6715, 0.1782, 0.7022], ["Ta", 0.536, 0.4825, 0.8039], ["Ga", 0.4308, 0.0624, 0.8783], ["O", 0.9441, 0.5171, 0.8009], ["O", 0.2436, 0.4527, 0.7251], ["O", 0.0381, 0.4528, 0.8643], ["O", 0.9466, 0.5711, 0.9128], ["Ga", 0.579, 0.4175, 0.7332], ["O", 0.1031, 0.1026, 0.9049], ["Ga", 0.9422, 0.2418, 0.7822], ["O", 0.4037, 0.6728, 0.8515], ["Ga", 0.0556, 0.4888, 0.8263], ["O", 0.9081, 0.8046, 0.911], ["O", 0.4595, 0.9846, 0.9622], ["O", 0.9589, 0.9476, 0.8519], ["Ga", 0.3491, 0.1368, 0.8157], ["O", 0.6042, 0.0855, 0.8646], ["O", 0.1013, 0.3703, 0.8047], ["Ga", 0.3553, 0.7757, 0.8282], ["Ga", 0.3476, 0.3086, 0.8699], ["O", 0.0962, 0.9631, 0.7455], ["O", 0.8105, 0.9787, 0.9145], ["O", 0.537, 0.654, 0.9021], ["Ga", 0.1839, 0.7773, 0.8801], ["O", 0.6699, 0.4941, 0.9097], ["O", 0.1217, 0.2928, 0.6465], ["O", 0.325, 0.2003, 0.6459], ["O", 0.2239, 0.6694, 0.6932], ["Ga", 0.5287, 0.0528, 0.7287], ["Ga", 0.6486, 0.1615, 0.6633], ["Ga", 0.8365, 0.0058, 0.8371], ["O", 0.8512, 0.6673, 0.6455], ["Ga", 0.6337, 0.1134, 0.8241], ["O", 0.6888, 0.8682, 0.8625], ["Ga", 0.9943, 0.6698, 0.9468], ["Ga", 0.849, 0.8687, 0.943], ["O", 0.3566, 0.316, 0.8099], ["Ta", 0.9979, 0.9712, 0.7768], ["O", 0.4782, 0.3301, 0.7015], ["O", 0.2368, 0.6704, 0.7536], ["O", 0.8146, 0.1901, 0.6457], ["O", 0.0861, 0.3416, 0.9127], ["O", 0.5098, 0.4686, 0.7642]]}, "structure_after_r2scan": {"lattice_angstrom": [[9.567, 5.524, 0.0], [-9.567, 5.524, 0.0], [0.0, 0.0, 46.27]], "sites_fractional": [["Ga", 0.9999, 0.4991, 0.6056], ["Ga", 0.1617, 0.8263, 0.6075], ["Ga", 0.9981, 0.9963, 0.6068], ["Ga", 0.1622, 0.3299, 0.6064], ["Ga", 0.3344, 0.6704, 0.607], ["Ga", 0.3313, 0.1677, 0.6065], ["Ga", 0.499, 0.4994, 0.6047], ["Ga", 0.669, 0.8318, 0.606], ["Ga", 0.4968, 0.9962, 0.607], ["Ga", 0.6621, 0.3314, 0.6064], ["Ga", 0.8299, 0.6641, 0.6064], ["Ga", 0.8286, 0.1661, 0.606], ["N", 0.1667, 0.6643, 0.592], ["N", 0.3293, 0.9978, 0.5942], ["N", 0.1636, 0.1643, 0.5927], ["N", 0.3291, 0.4987, 0.5934], ["N", 0.5029, 0.8353, 0.5922], ["N", 0.4973, 0.3318, 0.592], ["N", 0.6659, 0.664, 0.5912], ["N", 0.8342, 0.0017, 0.5932], ["N", 0.6612, 0.1642, 0.5927], ["N", 0.8306, 0.4964, 0.593], ["N", 0.9991, 0.8313, 0.5926], ["N", 0.9971, 0.3311, 0.5924], ["Ga", 0.1671, 0.6666, 0.5503], ["Ga", 0.3326, 0.9994, 0.5511], ["Ga", 0.1661, 0.1662, 0.5505], ["Ga", 0.3324, 0.5001, 0.5507], ["Ga", 0.5007, 0.8339, 0.5504], ["Ga", 0.4998, 0.3331, 0.5501], ["Ga", 0.6671, 0.6665, 0.5498], ["Ga", 0.8336, 0.0002, 0.5506], ["Ga", 0.6656, 0.1661, 0.5504], ["Ga", 0.8328, 0.4997, 0.5506], ["Ga", 0.0002, 0.8331, 0.5506], ["Ga", 0.9998, 0.3332, 0.5503], ["N", 0.0, 0.5, 0.5364], ["N", 0.1667, 0.8333, 0.5364], ["N", 0.0, 0.0, 0.5364], ["N", 0.1667, 0.3333, 0.5364], ["N", 0.3333, 0.6667, 0.5364], ["N", 0.3333, 0.1667, 0.5364], ["N", 0.5, 0.5, 0.5364], ["N", 0.6667, 0.8333, 0.5364], ["N", 0.5, 0.0, 0.5364], ["N", 0.6667, 0.3333, 0.5364], ["N", 0.8333, 0.6667, 0.5364], ["N", 0.8333, 0.1667, 0.5364], ["Ga", 0.0, 0.5, 0.4941], ["Ga", 0.1667, 0.8333, 0.4941], ["Ga", 0.0, 0.0, 0.4941], ["Ga", 0.1667, 0.3333, 0.4941], ["Ga", 0.3333, 0.6667, 0.4941], ["Ga", 0.3333, 0.1667, 0.4941], ["Ga", 0.5, 0.5, 0.4941], ["Ga", 0.6667, 0.8333, 0.4941], ["Ga", 0.5, 0.0, 0.4941], ["Ga", 0.6667, 0.3333, 0.4941], ["Ga", 0.8333, 0.6667, 0.4941], ["Ga", 0.8333, 0.1667, 0.4941], ["N", 0.1667, 0.6667, 0.4803], ["N", 0.3333, 1.0, 0.4803], ["N", 0.1667, 0.1667, 0.4803], ["N", 0.3333, 0.5, 0.4803], ["N", 0.5, 0.8333, 0.4803], ["N", 0.5, 0.3333, 0.4803], ["N", 0.6667, 0.6667, 0.4803], ["N", 0.8333, 1.0, 0.4803], ["N", 0.6667, 0.1667, 0.4803], ["N", 0.8333, 0.5, 0.4803], ["N", 0.0, 0.8333, 0.4803], ["N", 1.0, 0.3333, 0.4803], ["Ga", 0.1667, 0.6667, 0.438], ["Ga", 0.3333, 1.0, 0.438], ["Ga", 0.1667, 0.1667, 0.438], ["Ga", 0.3333, 0.5, 0.438], ["Ga", 0.5, 0.8333, 0.438], ["Ga", 0.5, 0.3333, 0.438], ["Ga", 0.6667, 0.6667, 0.438], ["Ga", 0.8333, 1.0, 0.438], ["Ga", 0.6667, 0.1667, 0.438], ["Ga", 0.8333, 0.5, 0.438], ["Ga", 0.0, 0.8333, 0.438], ["Ga", 1.0, 0.3333, 0.438], ["N", 0.0, 0.5, 0.4242], ["N", 0.1667, 0.8333, 0.4242], ["N", 0.0, 0.0, 0.4242], ["N", 0.1667, 0.3333, 0.4242], ["N", 0.3333, 0.6667, 0.4242], ["N", 0.3333, 0.1667, 0.4242], ["N", 0.5, 0.5, 0.4242], ["N", 0.6667, 0.8333, 0.4242], ["N", 0.5, 0.0, 0.4242], ["N", 0.6667, 0.3333, 0.4242], ["N", 0.8333, 0.6667, 0.4242], ["N", 0.8333, 0.1667, 0.4242], ["Ga", 0.0, 0.5, 0.3819], ["Ga", 0.1667, 0.8333, 0.3819], ["Ga", 0.0, 0.0, 0.3819], ["Ga", 0.1667, 0.3333, 0.3819], ["Ga", 0.3333, 0.6667, 0.3819], ["Ga", 0.3333, 0.1667, 0.3819], ["Ga", 0.5, 0.5, 0.3819], ["Ga", 0.6667, 0.8333, 0.3819], ["Ga", 0.5, 0.0, 0.3819], ["Ga", 0.6667, 0.3333, 0.3819], ["Ga", 0.8333, 0.6667, 0.3819], ["Ga", 0.8333, 0.1667, 0.3819], ["N", 0.1667, 0.6667, 0.368], ["N", 0.3333, 1.0, 0.368], ["N", 0.1667, 0.1667, 0.368], ["N", 0.3333, 0.5, 0.368], ["N", 0.5, 0.8333, 0.368], ["N", 0.5, 0.3333, 0.368], ["N", 0.6667, 0.6667, 0.368], ["N", 0.8333, 1.0, 0.368], ["N", 0.6667, 0.1667, 0.368], ["N", 0.8333, 0.5, 0.368], ["N", 0.0, 0.8333, 0.368], ["N", 1.0, 0.3333, 0.368], ["H", 0.3333, 1.0, 0.346], ["H", 0.1667, 0.1667, 0.346], ["H", 0.3333, 0.5, 0.346], ["H", 0.5, 0.8333, 0.346], ["H", 0.6667, 0.6667, 0.346], ["H", 0.6667, 0.1667, 0.346], ["H", 0.8333, 0.5, 0.346], ["H", 0.0, 0.8333, 0.346], ["H", 1.0, 0.3333, 0.346], ["Ga", 0.0061, 0.5015, 0.9988], ["Ga", 0.1713, 0.8357, 0.9987], ["Ga", 0.0078, 0.0054, 0.9994], ["Ga", 0.1696, 0.3352, 0.0019], ["Ga", 0.3384, 0.6699, 0.9976], ["Ga", 0.3337, 0.1712, 0.9983], ["Ga", 0.5018, 0.4989, 0.9986], ["Ga", 0.6661, 0.8297, 0.0002], ["Ga", 0.4976, 0.0006, 0.0003], ["Ga", 0.6666, 0.3373, 0.9993], ["Ga", 0.8362, 0.6708, 0.0013], ["Ga", 0.8349, 0.1671, 0.0066], ["N", 0.1727, 0.6685, 0.0132], ["N", 0.3327, 0.0047, 0.0135], ["N", 0.1693, 0.1689, 0.0148], ["N", 0.3375, 0.5047, 0.0132], ["N", 0.503, 0.8357, 0.0136], ["N", 0.4993, 0.3339, 0.0139], ["N", 0.6668, 0.6647, 0.0145], ["N", 0.8344, 0.9988, 0.0134], ["N", 0.6672, 0.1684, 0.0131], ["N", 0.8374, 0.5012, 0.013], ["N", 0.0064, 0.8385, 0.0141], ["N", 0.0005, 0.335, 0.0146], ["Ga", 0.1683, 0.6675, 0.0553], ["Ga", 0.3319, 0.0008, 0.0555], ["Ga", 0.1676, 0.1664, 0.0562], ["Ga", 0.3351, 0.502, 0.0555], ["Ga", 0.4997, 0.8329, 0.0557], ["Ga", 0.4989, 0.3334, 0.0557], ["Ga", 0.6662, 0.6654, 0.0561], ["Ga", 0.8336, 0.9978, 0.0565], ["Ga", 0.6648, 0.167, 0.0564], ["Ga", 0.8341, 0.5002, 0.0554], ["Ga", 0.0018, 0.8343, 0.0558], ["Ga", 0.0016, 0.3356, 0.057], ["N", 0.0, 0.5, 0.07], ["N", 0.1667, 0.8333, 0.07], ["N", 0.0, 0.0, 0.07], ["N", 0.1667, 0.3333, 0.07], ["N", 0.3333, 0.6667, 0.07], ["N", 0.3333, 0.1667, 0.07], ["N", 0.5, 0.5, 0.07], ["N", 0.6667, 0.8333, 0.07], ["N", 0.5, 0.0, 0.07], ["N", 0.6667, 0.3333, 0.07], ["N", 0.8333, 0.6667, 0.07], ["N", 0.8333, 0.1667, 0.07], ["Ga", 0.0, 0.5, 0.1123], ["Ga", 0.1667, 0.8333, 0.1123], ["Ga", 0.0, 0.0, 0.1123], ["Ga", 0.1667, 0.3333, 0.1123], ["Ga", 0.3333, 0.6667, 0.1123], ["Ga", 0.3333, 0.1667, 0.1123], ["Ga", 0.5, 0.5, 0.1123], ["Ga", 0.6667, 0.8333, 0.1123], ["Ga", 0.5, 0.0, 0.1123], ["Ga", 0.6667, 0.3333, 0.1123], ["Ga", 0.8333, 0.6667, 0.1123], ["Ga", 0.8333, 0.1667, 0.1123], ["N", 0.1667, 0.6667, 0.1261], ["N", 0.3333, 1.0, 0.1261], ["N", 0.1667, 0.1667, 0.1261], ["N", 0.3333, 0.5, 0.1261], ["N", 0.5, 0.8333, 0.1261], ["N", 0.5, 0.3333, 0.1261], ["N", 0.6667, 0.6667, 0.1261], ["N", 0.8333, 1.0, 0.1261], ["N", 0.6667, 0.1667, 0.1261], ["N", 0.8333, 0.5, 0.1261], ["N", 0.0, 0.8333, 0.1261], ["N", 1.0, 0.3333, 0.1261], ["Ga", 0.1667, 0.6667, 0.1684], ["Ga", 0.3333, 1.0, 0.1684], ["Ga", 0.1667, 0.1667, 0.1684], ["Ga", 0.3333, 0.5, 0.1684], ["Ga", 0.5, 0.8333, 0.1684], ["Ga", 0.5, 0.3333, 0.1684], ["Ga", 0.6667, 0.6667, 0.1684], ["Ga", 0.8333, 1.0, 0.1684], ["Ga", 0.6667, 0.1667, 0.1684], ["Ga", 0.8333, 0.5, 0.1684], ["Ga", 0.0, 0.8333, 0.1684], ["Ga", 1.0, 0.3333, 0.1684], ["N", 0.0, 0.5, 0.1822], ["N", 0.1667, 0.8333, 0.1822], ["N", 0.0, 0.0, 0.1822], ["N", 0.1667, 0.3333, 0.1822], ["N", 0.3333, 0.6667, 0.1822], ["N", 0.3333, 0.1667, 0.1822], ["N", 0.5, 0.5, 0.1822], ["N", 0.6667, 0.8333, 0.1822], ["N", 0.5, 0.0, 0.1822], ["N", 0.6667, 0.3333, 0.1822], ["N", 0.8333, 0.6667, 0.1822], ["N", 0.8333, 0.1667, 0.1822], ["Ga", 0.0, 0.5, 0.2245], ["Ga", 0.1667, 0.8333, 0.2245], ["Ga", 0.0, 0.0, 0.2245], ["Ga", 0.1667, 0.3333, 0.2245], ["Ga", 0.3333, 0.6667, 0.2245], ["Ga", 0.3333, 0.1667, 0.2245], ["Ga", 0.5, 0.5, 0.2245], ["Ga", 0.6667, 0.8333, 0.2245], ["Ga", 0.5, 0.0, 0.2245], ["Ga", 0.6667, 0.3333, 0.2245], ["Ga", 0.8333, 0.6667, 0.2245], ["Ga", 0.8333, 0.1667, 0.2245], ["N", 0.1667, 0.6667, 0.2384], ["N", 0.3333, 1.0, 0.2384], ["N", 0.1667, 0.1667, 0.2384], ["N", 0.3333, 0.5, 0.2384], ["N", 0.5, 0.8333, 0.2384], ["N", 0.5, 0.3333, 0.2384], ["N", 0.6667, 0.6667, 0.2384], ["N", 0.8333, 1.0, 0.2384], ["N", 0.6667, 0.1667, 0.2384], ["N", 0.8333, 0.5, 0.2384], ["N", 0.0, 0.8333, 0.2384], ["N", 1.0, 0.3333, 0.2384], ["H", 0.3333, 1.0, 0.2604], ["H", 0.1667, 0.1667, 0.2604], ["H", 0.3333, 0.5, 0.2604], ["H", 0.5, 0.8333, 0.2604], ["H", 0.6667, 0.6667, 0.2604], ["H", 0.6667, 0.1667, 0.2604], ["H", 0.8333, 0.5, 0.2604], ["H", 0.0, 0.8333, 0.2604], ["H", 1.0, 0.3333, 0.2604], ["Ga", 0.6857, 0.9959, 0.8886], ["O", 0.791, 0.2476, 0.8048], ["O", 0.2728, 0.9746, 0.6883], ["Ga", 0.1578, 0.2414, 0.8156], ["O", 0.031, 0.1732, 0.7571], ["O", 0.8915, 0.506, 0.6986], ["O", 0.0131, 0.7164, 0.8644], ["O", 0.9695, 0.2927, 0.7007], ["O", 0.9583, 0.1012, 0.8066], ["Ta", 0.6165, 0.8868, 0.7764], ["O", 0.5047, 0.2015, 0.9076], ["O", 0.4466, 0.8197, 0.7944], ["Ga", 0.0916, 0.6483, 0.7778], ["Ga", 0.2413, 0.0579, 0.7207], ["Ga", 0.8348, 0.3423, 0.7206], ["Ga", 0.6572, 0.7423, 0.7194], ["O", 0.794, 0.8774, 0.6985], ["O", 0.4539, 0.895, 0.7066], ["O", 0.2199, 0.6745, 0.9092], ["Ga", 0.8987, 0.6536, 0.7218], ["Ga", 0.1537, 0.1555, 0.6633], ["O", 0.3189, 0.1979, 0.9585], ["Ta", 0.3312, 0.6457, 0.7246], ["O", 0.9208, 0.3553, 0.7555], ["O", 0.8696, 0.1298, 0.8675], ["O", 0.5209, 0.904, 0.9113], ["Ta", 0.3287, 0.8536, 0.6746], ["O", 0.1744, 0.2731, 0.8556], ["O", 0.1629, 0.7826, 0.6461], ["O", 0.8631, 0.7046, 0.9625], ["O", 0.4005, 0.1093, 0.7406], ["O", 0.4817, 0.1001, 0.8072], ["O", 0.0013, 0.4917, 0.6459], ["Ga", 0.0703, 0.4969, 0.9188], ["O", 0.7575, 0.6585, 0.8589], ["O", 0.0082, 0.9921, 0.6473], ["O", 0.6656, 0.4273, 0.8063], ["Ta", 0.5344, 0.3487, 0.9303], ["O", 0.4877, 0.462, 0.854], ["Ga", 0.9847, 0.6359, 0.6666], ["O", 0.3536, 0.1517, 0.8568], ["O", 0.1694, 0.0788, 0.8019], ["O", 0.1671, 0.1678, 0.7024], ["O", 0.1726, 0.8095, 0.9588], ["O", 0.9851, 0.7747, 0.6912], ["O", 0.4891, 0.6517, 0.6971], ["O", 0.6347, 0.0356, 0.7552], ["Ga", 0.0356, 0.2913, 0.8743], ["O", 0.796, 0.8938, 0.7678], ["Ga", 0.9221, 0.7704, 0.8382], ["Ga", 0.8703, 0.8291, 0.6693], ["O", 0.7129, 0.6111, 0.7232], ["Ga", 0.5168, 0.6586, 0.9409], ["O", 0.6885, 0.9839, 0.8138], ["O", 0.6345, 0.329, 0.9611], ["O", 0.0199, 0.5166, 0.9594], ["O", 0.5974, 0.6668, 0.8156], ["O", 0.5011, 0.5036, 0.6449], ["Ga", 0.8387, 0.6266, 0.8913], ["O", 0.3786, 0.7097, 0.6455], ["O", 0.6868, 0.807, 0.6445], ["O", 0.1493, 0.325, 0.9635], ["Ta", 0.3635, 0.8522, 0.9332], ["Ga", 0.0982, 0.2705, 0.7237], ["O", 0.6223, 0.3058, 0.6464], ["O", 0.9517, 0.8175, 0.8007], ["Ga", 0.9855, 0.3313, 0.6627], ["O", 0.6736, 0.8051, 0.9607], ["O", 0.7013, 0.365, 0.7463], ["Ga", 0.4925, 0.3498, 0.6641], ["Ta", 0.5625, 0.662, 0.8617], ["Ga", 0.7847, 0.3893, 0.7829], ["Ga", 0.9388, 0.9628, 0.8902], ["O", 0.5253, 0.7376, 0.7464], ["O", 0.0084, 0.0241, 0.9599], ["O", 0.501, 0.499, 0.9585], ["O", 0.2892, 0.9334, 0.9057], ["O", 0.3765, 0.693, 0.957], ["O", 0.3271, 0.8827, 0.8543], ["Ta", 0.1824, 0.2213, 0.9356], ["Ga", 0.5164, 0.6736, 0.6591], ["O", 0.4949, 0.0016, 0.6482], ["O", 0.1818, 0.6695, 0.8144], ["O", 0.3506, 0.3347, 0.9111], ["O", 0.9787, 0.6768, 0.7553], ["O", 0.671, 0.1868, 0.7022], ["Ta", 0.5351, 0.4804, 0.8043], ["Ga", 0.4304, 0.0608, 0.878], ["O", 0.9429, 0.5219, 0.8017], ["O", 0.2429, 0.4544, 0.7254], ["O", 0.0346, 0.4504, 0.8647], ["O", 0.9466, 0.5691, 0.9126], ["Ga", 0.5815, 0.4249, 0.7335], ["O", 0.1028, 0.1007, 0.905], ["Ga", 0.9416, 0.244, 0.7827], ["O", 0.4028, 0.6687, 0.852], ["Ga", 0.0536, 0.4891, 0.8267], ["O", 0.9094, 0.8025, 0.9111], ["O", 0.4604, 0.9824, 0.9621], ["O", 0.9574, 0.9449, 0.8519], ["Ga", 0.3471, 0.1356, 0.8157], ["O", 0.605, 0.0864, 0.8651], ["O", 0.0997, 0.3703, 0.8054], ["Ga", 0.3581, 0.7733, 0.8284], ["Ga", 0.344, 0.3044, 0.8703], ["O", 0.0906, 0.9634, 0.7451], ["O", 0.8104, 0.9757, 0.9145], ["O", 0.5397, 0.6536, 0.9025], ["Ga", 0.1845, 0.7751, 0.8797], ["O", 0.6717, 0.4929, 0.9101], ["O", 0.1206, 0.2953, 0.6465], ["O", 0.3252, 0.2048, 0.646], ["O", 0.2273, 0.6747, 0.6936], ["Ga", 0.5274, 0.0645, 0.7287], ["Ga", 0.6489, 0.1647, 0.6635], ["Ga", 0.8345, 0.0029, 0.8371], ["O", 0.8517, 0.6707, 0.6456], ["Ga", 0.6348, 0.1169, 0.8247], ["O", 0.6867, 0.866, 0.8623], ["Ga", 0.9952, 0.6703, 0.9464], ["Ga", 0.8487, 0.8667, 0.9427], ["O", 0.3549, 0.3145, 0.8102], ["Ta", 0.9946, 0.9725, 0.7768], ["O", 0.4796, 0.3377, 0.7018], ["O", 0.2384, 0.6737, 0.754], ["O", 0.8144, 0.1935, 0.6458], ["O", 0.0844, 0.3389, 0.9127], ["O", 0.51, 0.4728, 0.7646]]}, "definitions": "The barrier for holes is the channel's valence edge less the insulator's, and that for electrons is the insulator's conduction edge less the channel's. By our own rule, the glass's valence edge passes over one filled level for every 20 anions, which in oxides usually puts it 0.2 to 0.7 eV under the highest, and with nitrogen can put it further. Its conduction edge passes over up to as many empty levels that are spread over fewer than ten atoms.", "run_times": ["r²SCAN and HSE06 on the channel's crystal (4 atoms): 11 s on 16 vCPUs (Intel Xeon).", "melt, quench and vibrations of the glass with PET-MAD, 6 runs (119 atoms): 1,304 to 4,100 s each on 4 vCPUs (AMD EPYC, Intel Xeon).", "r²SCAN relaxation of the glass in the DFT code, 6 runs (119 atoms): 457 to 924 s each on 16 vCPUs (AMD EPYC, Intel Xeon).", "levels of the glass in the DFT code, once with HSE06 and twice with dielectric-dependent PBE0, 6 runs (119 atoms): 410 to 1,255 s each on 16 vCPUs (AMD EPYC, Intel Xeon).", "melt and quench of the insulator on the channel with PET-MAD, 10 runs (296 atoms): 1,293 to 9,352 s each on 16 vCPUs (AMD EPYC).", "r²SCAN relaxation of the stack in the DFT code, 10 runs (386 atoms): 459 to 924 s each on 16 vCPUs (Intel Xeon)."]}